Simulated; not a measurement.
{"formula": "ScRuAl", "space_group": "I4mm", "property": "orbital make-up of the electronic states", "method": {"name": "r²SCAN, with Löwdin's projections of the states", "program": "our DFT code", "known_error": "In our tests on 61 crystals, our DFT code and VASP agreed within 0.05 eV on a centre and 1 point on a share nine times in ten, but another choice of orbitals often changes a share by 10 to 60% of itself, and typically moves a centre by 0.1 eV, or by 0.3 for an early metal's d and 0.7 for a metal's p."}, "notes": ["Our DFT code projects the states on free atoms' orbitals, made orthogonal by Löwdin's method, and our own script averages over energy, so counts and shares are approximate.", "A shell's centre is the mean energy of the middle 80% of its filled states, over all its element's atoms, and its marks are the means around their 10% and 90% points. Its count includes its share of the bonds, so a formally empty shell has one too.", "Energies are from the Fermi level, and states are counted down to −12 eV, or −17 for Sc 3d and Al 3p. A shell may have gaps between its marks, so its centre is a mean and needn't be a level. Weight in a distant band can pull a mark far out, and the centre too.", "Densities of states are of both spins, and are converged to about 5%, except beside narrow peaks and in dips. Those at the Fermi level are averaged over about 0.1 eV, so beside a steep edge they take in its tail.", "The rest of the states lies in shells that aren't named, such as most elements' outer s, or in no orbital, as between the atoms. Most metals' empty p shells aren't projected on, so their neighbours' counts and shares take in part of that weight.", "The d shell of Sc is wide enough to take in part of the neighbours' states, so its weight in the filled states and at the Fermi level can be too high."], "caution": "The crystal's structure or ground state is in some doubt; see the notes after the results.", "values": {"filled_shells": {"Sc 3d": {"electrons_per_atom": 1.8, "centre_eV": -2.25, "lower_mark_eV": -4.7, "upper_mark_eV": -0.6}, "Ru 4d": {"electrons_per_atom": 7.6, "centre_eV": -2.51, "lower_mark_eV": -4.3, "upper_mark_eV": -1.3}, "Al 3p": {"electrons_per_atom": 2.2, "centre_eV": -3.15, "lower_mark_eV": -6.0, "upper_mark_eV": -0.9}}, "states_at_the_fermi_level_per_eV_per_atom": 0.048, "mean_states_per_eV_per_atom_in_ranges_from_the_fermi_level": {"−1.5 to 0 eV": 0.55, "−0.3 to 0 eV": 0.056, "0 to 0.3 eV": 0.13, "0 to 1.5 eV": 0.71}, "shares_at_the_fermi_level_percent": {"Sc 3d": 47, "Ru 4d": 23, "Al 3p": 22, "the rest": 8}, "states_at_the_fermi_level_per_eV_per_atom_of_its_element": {"Sc 3d": 0.068, "Ru 4d": 0.034, "Al 3p": 0.031}}, "structure": {"cell": {"a": 3.202, "c": 9.572}, "sites": [["Sc", "2a", 0, 0, 0], ["Ru", "2a", 0, 0, 0.3328], ["Al", "2a", 0, 0, 0.7034]], "relaxed_in": "r²SCAN", "starting_structure": "a calculated one from the Open Quantum Materials Database"}, "ground_state": {"method": "r²SCAN", "program": "our DFT code", "energy_above_hull_meV_per_atom": 3, "magnetic_order": "none"}, "notes_on_the_results": {"notes": ["Within 1.5 eV of the Fermi level the density of states, per eV and atom and averaged over about 0.1 eV, is highest (1.54) at +0.60 eV. It stays above half of that from +0.48 to +0.88 eV. Within 1.5 eV of the Fermi level it is lowest (0.036) at −0.05 eV.", "The remaining notes are on the crystal's structure and ground state.", "The ground state's bands, in r²SCAN, touch or overlap only slightly, and that functional can close a real gap."]}, "run_times": {"this_property": ["Our DFT code, r²SCAN single point with density of states (3 atoms, 12×12×12 k-mesh, 22×22×22 k-mesh for the density of states): 35 s on 4 vCPUs (AMD EPYC)."]}}